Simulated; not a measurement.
{"film": "amorphous In–Zn oxide (In:Zn = 1:5)", "defect": "one H in an oxygen vacancy", "method": "Plane-wave PAW DFT in VASP 6.6.1, with the potentials In_d, Ga_d_GW, Zn, O and H, at 450 eV, in a periodic amorphous cell of about 72 metal atoms, made self-consistent at the one k-point (¼, ¼, ¼). Each run begins with a rough one in PBEsol, which in a charged cell gives a BRMIX warning, as it starts from neutral atoms. Every run is a single point at a structure that r²SCAN relaxed in our DFT code, in a cell that a learned potential had quenched. A defect's structure is a minimum from a search about one site. It needn't be the lowest there, nor its charge the stable one. The cell has one defect for about 100 O, and a uniform background cancels any charge. Its O are matched to the perfect film's by the least movement, which also names any vacant site, and a distance from the defect is from the nearest of that site and its H. r²SCAN and LAK are meta-GGAs, and HSE06 is a screened hybrid. A quadrupole coupling, as NMR sees it, is C_Q = eQV_zz/h, where V_zz is the largest principal value in size of the electric field gradient at the nucleus, with the atoms at rest and no spin. η is that tensor's asymmetry, from 0 to 1, and near 1 the sign of C_Q means little. Q is 2.85783 for ²H, −25.58 for ¹⁷O, 772 for ¹¹⁵In, 107 for ⁷¹Ga and 122 for ⁶⁷Zn, in mb (Pyykkö, Mol. Phys. 116, 1328, 2018), the last good to 8%. The cores are frozen, so their polarisation is left out. The atoms described are any H, any hydroxyl's O, the nearest metal to any H on metal and, where electrons are trapped, the nearby metal or pair of metals whose spheres gain most s electrons in r²SCAN. Beside an H, those must also match the metals that hold the electrons in our DFT code. If that leaves no O or no metal, the most changed one is added, which is that within 4 Å whose 1s level the defect moves most, up or down. In, Ga and Zn count as bonded to O within 2.65, 2.35 and 2.5 Å, and to H within 2.45, 2.2 and 2.25, and H to O within 1.3.", "film's_making": "The film is modelled by 6 cubic, periodic and stoichiometric cells of 150 atoms, with no surface and no hydrogen of their own. A learned potential cooled each from a melt, at 30 K/ps from 1,900 to 700 K, at no pressure. Most compositions were cooled more slowly, but those like this one then tend to crystallise. 2 more of this film's cells were dropped for beginning to crystallise. r²SCAN relaxed the cells to zero pressure, though a cube keeps a shear stress of about 1 GPa, and aged them: it put a vacancy (neutral, and +2) or a proton at each O, or a hydride beside each metal atom, relaxed, undid that and relaxed again, and kept any form that was over 0.04 eV lower with no O–O or metal–metal bond. A wider search can still find lower ones. A sputtered or ALD film isn't made so, and its structure may differ.", "known_errors": "Against PySCF's r²SCAN with all electrons in 11 small molecules, the gradients at In, Ga and Zn were on average 10 to 12% too small with the usual potentials, and 2 to 4% with semicore ones, which free the next s and p shells. With either they were about 4% too small at O, and 3% too large at H. In four cells of amorphous InGaZnO₄, semicore potentials raised In's by 10%, Ga's by 9% and Zn's by 4%. No value here is corrected for that. In five defects' cells with the usual potentials, a cutoff of 600 eV or four k-points moved an element's in r²SCAN by under 1% on average. No larger cell was tried, and no second code has repeated a film.", "lab_check": "Against seven measured couplings of Zn, Ga and O in crystalline oxides and hydroxides, r²SCAN's median miss was 20%, which misses our bar of 15%, LAK's 20% and HSE06's 18%. r²SCAN's were 20 to 26% too small at three Ga, 43% at the one Zn, and up to 17% too large at three O. With semicore potentials, which we tried afterwards, its median miss was 18%. We found none at In or H, or in a film.", "series": "Quadrupole couplings: single H atoms in oxygen vacancies in amorphous In–Zn oxide (In:Zn = 1:5)", "cell": {"name": "cell 4, site 79", "atoms_with_no_defect": "In12 Zn60 O78", "side_Å": 12.29, "film's_density_g/cm³": 5.92}, "charge": "+1", "hydrogen_is": "H on metal", "metals_about_the_vacant_site_in_the_perfect_film": "InZn3", "atoms_within_4_Å_of_the_defect_or_described_below,_by_their_numbers_in_this_cell,_xyz_in_Å": "the vacant site: -2.38 -0.94 -0.36; H 149: 0.00 0.00 0.00; Zn 58: 1.58 -0.07 -0.51; In 4: -1.00 1.40 0.77; Zn 60: -0.44 -2.11 -1.00; Zn 61: -4.44 -1.87 -1.66; O 108: -0.65 -2.28 1.09; O 90: -0.79 -0.90 -2.46; O 126: 1.56 -2.00 -0.81; Zn 16: -3.67 -2.49 1.46; O 129: -0.97 2.27 -1.19; O 78: 0.72 2.54 1.12; O 72: -1.11 0.51 2.70; O 109: -5.12 -2.14 0.08; Zn 36: -4.55 1.28 -0.39; O 104: -3.12 1.75 1.02; O 115: -4.82 -0.06 -2.08; O 147: 3.04 0.04 0.81; In 0: -0.29 1.31 -2.90; O 106: 2.39 1.24 -1.76; Zn 26: 1.28 -2.77 1.00; O 117: -3.96 -0.86 2.47; Zn 43: -0.63 -1.45 2.83; O 84: -3.07 -4.05 0.59; O 105: -3.40 -3.05 -2.72; Zn 66: 2.41 1.62 1.72; Zn 48: -2.13 -1.78 -3.65; O 86: -0.85 -4.04 -1.21; Zn 25: -2.86 -4.34 -1.31; Zn 27: -3.65 0.83 -3.34; Zn 42: -1.10 -4.22 0.78; Zn 30: -5.72 -0.76 1.39; Zn 51: 0.26 3.75 -0.40", "about_this_form": ["The film doesn't go back once this defect is undone, so its changes include a lasting rearrangement."], "nuclei": [{"nucleus": "²H of atom 149", "is": "an H on metal", "neighbours_(and_how_many_O_each_metal_has)": "Zn at 1.66 Å (3 O), In at 1.89 Å (4 O); nearest O at 2.61 and 2.66 Å", "C_Q_MHz": {"r²SCAN": 0.065, "LAK": 0.067, "HSE06": 0.067}, "η": {"r²SCAN": 0.37, "LAK": 0.37, "HSE06": 0.37}}, {"nucleus": "¹⁷O of atom 109", "is": "the most changed O within 4 Å", "neighbours_(and_how_many_O_each_metal_has)": "Zn at 1.89 Å (3 O), Zn at 1.95 Å (4 O), Zn at 1.98 Å (4 O), Zn at 2.03 Å (4 O)", "from_the_defect_Å": 3.03, "in_the_perfect_film": "Zn at 1.91 Å (4 O), Zn at 1.94 Å (4 O), Zn at 1.95 Å (4 O), Zn at 2.11 Å (4 O)", "moved_from_there_Å": 0.1, "in_the_perfect_film_in_r²SCAN": {"C_Q_MHz": 3.78, "η": 0.03}, "C_Q_MHz": {"r²SCAN": 3.41, "LAK": 3.29, "HSE06": 3.5}, "η": {"r²SCAN": 0.61, "LAK": 0.59, "HSE06": 0.63}}, {"nucleus": "⁶⁷Zn of atom 58", "is": "the nearest metal to an H on metal", "neighbours": "O at 1.95, 1.97 and 1.98 Å; H at 1.66 Å; nearest metal Zn at 2.92 Å", "from_the_defect_Å": 1.66, "in_the_perfect_film": "O at 1.91, 1.97, 2.00 and 2.02 Å; nearest metal Zn at 2.74 Å", "moved_from_there_Å": 0.05, "in_the_perfect_film_in_r²SCAN": {"C_Q_MHz": -20.4, "η": 0.32}, "C_Q_MHz": {"r²SCAN": 13.2, "LAK": 13.4, "HSE06": 13.5}, "η": {"r²SCAN": 0.81, "LAK": 0.81, "HSE06": 0.83}}], "other_atoms_within_4_Å": {"columns": "the atom (and its neighbours), its distance from the defect in Å, C_Q in MHz in the perfect film in r²SCAN, the same here in r²SCAN, LAK and HSE06, and η here in r²SCAN", "rows": ["In 4 (4 O and 1 H, was 5 O) 1.89 158 199 195 211 0.52", "Zn 60 (4 O, was 5 O) 2.35 15.2 18.6 19.1 19.2 0.96", "Zn 61 (3 O, was 4 O) 2.61 16.3 55.8 56.9 56.6 0.13", "O 108 (Zn4) 2.61 -2.15 -2.58 -2.46 -2.60 0.66", "O 90 (InZn3) 2.64 -2.29 -2.07 -1.95 -2.15 0.31", "O 126 (InZn3) 2.66 2.41 1.69 1.57 1.79 0.36", "Zn 16 (4 O) 2.71 20.4 -33.8 -33.9 -35.6 0.77", "O 129 (In3Zn) 2.74 2.66 -2.42 -2.22 -2.60 0.60", "O 78 (InZn3) 2.87 3.87 -2.00 -1.88 -2.16 0.97", "O 72 (In2Zn2) 2.97 2.73 -1.56 -1.45 -1.65 0.84", "Zn 36 (4 O) 3.10 29.4 27.6 28.2 27.9 0.96", "O 104 (In2Zn2) 3.11 2.48 2.31 2.22 2.37 0.47", "O 115 (Zn4) 3.11 -1.95 -2.51 -2.47 -2.57 0.80", "O 147 (InZn3) 3.15 -1.96 -2.12 -2.02 -2.15 0.59", "In 0 (5 O) 3.20 -153 -196 -194 -208 0.43", "O 106 (In2Zn2) 3.22 -2.70 -3.18 -3.04 -3.26 0.09", "Zn 26 (4 O) 3.22 -10.0 -11.5 -11.8 -12.0 0.51", "O 117 (In2Zn2) 3.24 2.90 3.32 3.12 3.44 0.54", "Zn 43 (4 O) 3.25 25.8 26.1 26.7 26.5 0.51", "O 84 (Zn4) 3.32 2.51 2.53 2.50 2.55 0.74", "O 105 (Zn4) 3.33 3.30 -2.60 -2.46 -2.69 0.85", "Zn 66 (4 O) 3.38 -22.8 -21.2 -21.5 -22.2 0.82", "Zn 48 (4 O) 3.41 16.7 16.3 16.6 -16.9 1.00", "O 86 (Zn4) 3.56 -1.43 1.45 1.39 1.49 0.42", "Zn 25 (4 O) 3.56 15.2 14.2 14.5 14.6 0.29", "Zn 27 (5 O, was 4 O) 3.70 -25.2 -23.6 -24.0 -24.8 0.04", "Zn 42 (5 O) 3.70 -20.0 -21.4 -21.7 -22.5 0.46", "Zn 30 (4 O) 3.77 17.4 -16.5 -16.7 -17.2 0.91", "Zn 51 (4 O) 3.78 31.4 -26.0 -26.2 -27.3 0.97"]}, "run_times": ["r²SCAN ground state, with core levels and field gradients, in VASP, 2 runs (150 atoms): 325 to 481 s each on 16 vCPUs (AMD EPYC, Intel Xeon).", "LAK ground state, with core levels and field gradients, in VASP (150 atoms): 285 s on 16 vCPUs (AMD EPYC).", "HSE06 ground state, with core levels and field gradients, in VASP (150 atoms): 2,613 s on 16 vCPUs (AMD EPYC)."]}